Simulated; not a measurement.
{"formula": "BaCaAuZn", "space_group": "Amm2", "property": "relaxed structure and formation energy", "method": {"name": "r²SCAN", "program": "dft", "known_error": "On alloys and other crystals with few anions or none in our tests, it missed measured formation enthalpies by 0.05 eV per atom and volumes by 1.5% on average. Its competing phases and elements may have used any of our builds. Put on one zero, their energies agreed within 0.13 meV per atom in nine of ten, but about one magnetic run in fifty ended in another state."}, "notes": ["A learned potential took the relaxation's first steps, and DFT finished it. No distortion of lower symmetry was looked for, except any that an order of spins or orbitals brings, so the crystal may be unstable against one.", "The values with spin–orbit coupling rest on a further run, with no atom moved. All the others leave it out.", "The hull is built from a list of measured and predicted phases of these elements, in the same method. Most of those were relaxed by a learned potential and then loosely by DFT, which in a few left the potential's cell as it was.", "In our tests the cohesive energies of 22 transition metals missed by 0.4 eV per atom on average, and a compound carries its elements' errors in proportion.", "The states at the Fermi level are averaged over about 0.1 eV.", "The formation energy is relative to bcc Ba, fcc Ca, fcc Au and hcp Zn.", "Our list of phases has no other structure of this formula, so none was compared."], "values": {"formation_energy_eV_per_atom": -0.491, "energy_above_hull_meV_per_atom": 62, "cohesive_energy_eV_per_atom": 2.74, "band_gap_eV": 0.0, "states_at_fermi_level_per_eV_per_atom": 0.67, "unenhanced_sommerfeld_coefficient_mJ_per_K2_per_mol_of_atoms": 1.58, "density_g_per_cm3": 5.97, "volume_Å3_per_atom": 30.58, "magnetic_order": "none", "formation_energy_with_spin_orbit_eV_per_atom": -0.499, "band_gap_with_spin_orbit_eV": 0.0, "states_at_fermi_level_with_spin_orbit_per_eV_per_atom": 0.64, "dimensions_of_bonding": 3, "is_polar": true, "nearest_neighbours_Å": {"Au–Zn": 2.65, "Ca–Zn": 3.12, "Ba–Au": 3.4}, "neighbours": {"Ba": "3 Au (1 at 3.40 and 2 at 3.49 Å), 4 Zn at 3.41 Å and 6 Ca (2 at 4.10 and 4 at 4.13 Å)", "Ca": "2 Zn at 3.12 Å, 4 Au at 3.26 Å and 6 Ba (2 at 4.10 and 4 at 4.13 Å) [1 more Zn at 3.91 Å]", "Au": "2 Zn at 2.65 Å (116° apart), 4 Ca at 3.26 Å and 3 Ba (1 at 3.40 and 2 at 3.49 Å)", "Zn": "2 Au at 2.65 Å (116° apart), 2 Ca at 3.12 Å and 4 Ba at 3.41 Å"}, "lowest_mixture_of_other_formulas": [{"formula": "CaZn2", "space_group": "Imma", "share_of_atoms": 0.375, "formation_energy_eV_per_atom": -0.318, "structure_is_from": "the Materials Project"}, {"formula": "Ba2Ca3Au4", "space_group": "P2_1/c", "share_of_atoms": 0.375, "formation_energy_eV_per_atom": -0.783, "structure_is_from": "Alexandria"}, {"formula": "Ba2Au", "space_group": "Fd-3m", "share_of_atoms": 0.25, "formation_energy_eV_per_atom": -0.562, "structure_is_from": "Alexandria"}], "energy_above_that_mixture_meV_per_atom": 62}, "structure": {"cell": {"a": 4.48, "b": 4.495, "c": 12.148}, "sites": [["Ba", "2a", 0, 0, 0], ["Ca", "2b", 0.5, 0, 0.2823], ["Au", "2a", 0, 0, 0.7198], ["Zn", "2b", 0.5, 0, 0.6038]], "relaxed_in": "r²SCAN", "before_relaxation": {"source": "a calculated one from the Alexandria database", "space_group": "Amm2", "cell": {"a": 4.558, "b": 4.445, "c": 12.285}, "sites": [["Ba", "2a", 0, 0, 0], ["Ca", "2b", 0.5, 0, 0.2825], ["Au", "2a", 0, 0, 0.7204], ["Zn", "2b", 0.5, 0, 0.5993]]}}, "notes_on_the_results": {"notes": ["No lower state came from starting with parallel spins."]}, "run_times": {"relaxation_and_ground_state": ["The learned potential PET-MAD, first guess at the structure, which DFT may not use (4 atoms): 10 s on 4 vCPUs (AMD EPYC).", "r²SCAN single point, 4 runs (4 atoms): from 9 s (256 k-points, light settings) to 20 s (256 k-points, spin-polarised, light settings) on 4 vCPUs (AMD EPYC), summing to 56 s.", "r²SCAN relaxation (4 atoms, 288 k-points, 5 steps): 19 s on 4 vCPUs (AMD EPYC).", "r²SCAN relaxation (4 atoms, 1,760 k-points, 6 steps): 28 s on 16 vCPUs (AMD EPYC).", "r²SCAN single point with band energies (4 atoms, 420 k-points, bands at 304 k-points): 21 s on 4 vCPUs (AMD EPYC).", "r²SCAN single point with density of states (4 atoms, 1,500 k-points): 9 s on 16 vCPUs (AMD EPYC).", "r²SCAN+SOC single point with density of states (4 atoms, 1,500 k-points): 48 s on 16 vCPUs (AMD EPYC).", "Together these used 30 vCPU-minutes."]}}